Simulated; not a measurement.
{"formula": "HoCuGe", "space_group": "P6_3mc", "property": "Bader charges", "method": {"name": "r²SCAN, with Bader's analysis of the density", "program": "our DFT code", "known_error": "In our tests on ten compounds of lanthanides with 4f in the core, our DFT code's charge on the lanthanide was 0.03 to 0.08 e higher than VASP's, and no other element's differed by more."}, "notes": ["A Bader charge is not an oxidation state: in a salt it's usually smaller, and in an alloy it also counts how the atoms share the space.", "Our own script averages the atoms' charges, and gives any maximum of the density on a bond between two like atoms of a non-metal or metalloid to those atoms.", "Electrons between the atoms, as in an electride, count as an atom's unless the density has a maximum there.", "The remaining notes are on the crystal's structure and ground state.", "Ho is calculated as trivalent, with its 4f electrons held in the core, so their moment and levels are left out. Its PAW file is pslibrary's, regenerated with an added f projector that was set by agreement with VASP."], "values": {"mean_charges_e": {"Ho": 1.6, "Cu": -0.47, "Ge": -1.13}, "mean_basin_volumes_Å3": {"Ho": 16.0, "Cu": 16.3, "Ge": 23.0}}, "structure": {"cell": {"a": 4.212, "c": 7.195}, "sites": [["Ho", "2a", 0, 0, 0], ["Cu", "2b", "1/3", "2/3", 0.2165], ["Ge", "2b", "1/3", "2/3", 0.774]], "relaxed_in": "r²SCAN", "starting_structure": "a calculated one from the Materials Project"}, "ground_state": {"method": "r²SCAN", "program": "our DFT code", "energy_above_hull_meV_per_atom": 0, "magnetic_order_without_4f_moments": "none"}, "run_times": {"this_property": ["Our DFT code, r²SCAN single point with Bader charges (6 atoms, 1,008 k-points): 24 s on 4 vCPUs (AMD EPYC)."]}}